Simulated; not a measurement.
{"formula": "VPt", "space_group": "P4/mmm", "property": "relaxed structure and formation energy", "method": {"name": "r²SCAN", "program": "dft", "known_error": "On magnetic metals in our tests, it missed measured formation enthalpies by 0.08 eV per atom and volumes by 2% on average."}, "notes": ["A learned potential took the relaxation's first steps, and DFT finished it. No distortion of lower symmetry was looked for, except any that an order of spins or orbitals brings, so the crystal may be unstable against one.", "The values with spin–orbit coupling rest on a further run, with no atom moved and the spins started along c. All the others leave it out.", "The hull is built from a list of measured and predicted phases of these elements, in the same method. Most of those were relaxed by a learned potential and then loosely by DFT, which in a few left the potential's cell as it was.", "In our tests the cohesive energies of 22 transition metals missed by 0.4 eV per atom on average, and a compound carries its elements' errors in proportion.", "The states at the Fermi level are averaged over about 0.1 eV.", "The formation energy is relative to bcc V and fcc Pt.", "A real form can lie above another if it is made at high pressure or temperature. DFT can also misrank two forms, as r²SCAN puts rutile above anatase, and hcp Co above bcc.", "r²SCAN can give a metal moments that are too large, or that the real one lacks, and can choose the wrong order."], "values": {"formation_energy_eV_per_atom": -0.638, "energy_above_hull_meV_per_atom": 41, "cohesive_energy_eV_per_atom": 5.81, "band_gap_eV": 0.0, "states_at_fermi_level_per_eV_per_atom": 0.64, "unenhanced_sommerfeld_coefficient_mJ_per_K2_per_mol_of_atoms": 1.52, "density_g_per_cm3": 14.38, "volume_Å3_per_atom": 14.2, "magnetic_order": "antiferromagnetic", "kind_of_order_is_decided_in_this_method": true, "net_moment_μB_per_formula_unit": 0.0, "formation_energy_with_spin_orbit_eV_per_atom": -0.634, "band_gap_with_spin_orbit_eV": 0.0, "states_at_fermi_level_with_spin_orbit_per_eV_per_atom": 0.64, "dimensions_of_bonding": 3, "is_polar": false, "nearest_neighbours_Å": {"Pt–Pt": 2.71, "V–V": 2.71}, "neighbours": {"V": "4 V at 2.71 Å and 8 Pt at 2.72 Å [cuboctahedron]", "Pt": "4 Pt at 2.71 Å and 8 V at 2.72 Å [cuboctahedron]"}, "lowest_mixture_of_other_formulas": [{"formula": "VPt2", "space_group": "Immm", "share_of_atoms": 0.6, "formation_energy_eV_per_atom": -0.615, "structure_is_from": "the Materials Project"}, {"formula": "V3Pt", "space_group": "Pm-3n", "share_of_atoms": 0.4, "formation_energy_eV_per_atom": -0.492, "structure_is_from": "the Materials Project"}], "energy_above_that_mixture_meV_per_atom": -72}, "measured": ["Measured at an unlisted temperature: a = 2.694 Å and c = 3.880 Å (Zeitschrift für Metallkunde 55, 619, 1964; COD 1538690). The relaxed volume is 0.8% larger.", "Measured: volume 14.08 Å³/atom (diffraction)."], "structure": {"cell": {"a": 2.706, "c": 3.878}, "sites": [["V", "1a", 0, 0, 0], ["Pt", "1d", 0.5, 0.5, 0.5]], "relaxed_in": "r²SCAN", "before_relaxation": {"source": "a measured one from the Crystallography Open Database", "space_group": "P4/mmm", "cell": {"a": 2.694, "c": 3.88}, "sites": [["V", "1a", 0, 0, 0], ["Pt", "1d", 0.5, 0.5, 0.5]]}}, "notes_on_the_results": {"notes": ["The crystal lies 41 meV per atom above another structure of this formula, one from the Materials Project in space group Pmma. That structure has a formation energy of −0.678 eV per atom and 14.3 Å³ per atom, and is listed with 4 atoms in its primitive cell. On its own mesh of k-points, that structure's gap is zero in r²SCAN (a full calculation may find another magnetic order). The Materials Project or the COD lists a sample in that space group.", "The relaxed crystal is itself among the listed phases, one from the Materials Project, and the Materials Project or the COD lists a sample in its space group."]}, "run_times": {"relaxation_and_ground_state": ["r²SCAN single point, 11 runs: from 2 s (2 atoms, 2,744 k-points, light settings) to 41 s (4 atoms, 1,296 k-points, spin-polarised, light settings) on 4 vCPUs, summing to 2.7 min.", "r²SCAN relaxation, 3 runs: from 9 s (2 atoms, 3,042 k-points, 4 steps) to 22 s (4 atoms, 640 k-points, spin-polarised, 5 steps) on 4 vCPUs (AMD EPYC), summing to 49 s.", "r²SCAN relaxation, 2 runs (4 atoms, spin-polarised): 16 s (704 k-points, 5 steps) and 34 s (3,456 k-points, 4 steps) on 16 vCPUs.", "r²SCAN single point with band energies (4 atoms, 3,456 k-points, bands at 322 k-points, spin-polarised): 13 s on 16 vCPUs (AMD EPYC).", "r²SCAN single point with density of states (4 atoms, 2,662 k-points, spin-polarised): 32 s on 4 vCPUs (AMD EPYC).", "r²SCAN+SOC single point with density of states (4 atoms, 2,662 k-points): 97 s on 16 vCPUs (Intel Xeon).", "Together these used 59 vCPU-minutes."]}}